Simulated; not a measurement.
{"formula": "Pb3In2Cl8", "space_group": "C2/m", "property": "band gap", "method": {"name": "HSE06, without phonons or spin–orbit coupling, but for the values that name the coupling", "program": "dft", "known_error": "In our tests on ten halides of Tl or Pb, HSE06 without spin–orbit coupling missed the measured gap by 0.3 eV on average, either way."}, "notes": ["The change that spin–orbit coupling makes to the gap is from HSE06 made self-consistent with it.", "In our tests on five halides of Tl or Pb, HSE06's gap with the coupling was 0.4 to 1.0 eV narrower than the measured one."], "structure": {"cell": {"a": 14.33, "b": 8.518, "c": 7.27, "beta": 89.73}, "sites": [["Pb", "2a", 0, 0, 0], ["Pb", "4h", 0, 0.2576, 0.5], ["In", "4i", 0.2802, 0, 0.9965], ["Cl", "4i", 0.1117, 0, 0.3327], ["Cl", "4i", 0.385, 0, 0.6462], ["Cl", "8j", 0.1111, 0.2431, 0.8296]], "relaxed_in": "r²SCAN+rVV10", "starting_structure": "a calculated one from the Alexandria database"}, "values": {"band_gap_eV": 2.85, "gap_type": "direct", "valence_top_at": "Γ", "conduction_bottom_at": "Γ", "least_direct_gap_eV": 2.85, "band_gap_with_spin_orbit_eV": 2.46, "least_direct_gap_with_spin_orbit_eV": 2.46}, "ground_state": {"method": "r²SCAN+rVV10", "program": "dft", "energy_above_hull_meV_per_atom": 100, "band_gap_eV": 2.41, "band_gap_with_spin_orbit_eV": 2.02, "magnetic_order": "none"}, "run_times": {"this_property": ["HSE06 single point with band energies (13 atoms, 36 k-points, bands at 3 k-points): 30 s on 32 vCPUs (Intel Xeon).", "HSE06 single point (13 atoms, 9 k-points): 13 s on 16 vCPUs (Intel Xeon).", "HSE06+SOC single point (13 atoms, 9 k-points): 80 s on 16 vCPUs (Intel Xeon).", "Together these used 41 vCPU-minutes."]}}